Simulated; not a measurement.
{"formula": "Ba5Se4Br", "space_group": "Immm", "property": "Bader charges", "method": {"name": "r²SCAN+rVV10, with Bader's analysis of the density", "program": "our DFT code", "known_error": "In our tests on over 100 crystals, our DFT code's and VASP's mean charges of an element differed by 0.01 e in the median, and by about 0.3 e at most, in perchlorates, where our DFT code's match a calculation with all the electrons."}, "notes": ["A Bader charge is not an oxidation state: in a salt it's usually smaller, and in an alloy it also counts how the atoms share the space.", "Our own script averages the atoms' charges, and gives any maximum of the density on a bond between two like atoms of a non-metal or metalloid to those atoms.", "Electrons between the atoms, as in an electride, count as an atom's unless the density has a maximum there."], "values": {"mean_charges_e": {"Ba": 1.37, "Se": -1.49, "Br": -0.9}, "mean_basin_volumes_Å3": {"Ba": 29.1, "Se": 43.1, "Br": 39.9}}, "structure": {"cell": {"a": 4.664, "b": 6.578, "c": 23.311}, "sites": [["Ba", "2a", 0, 0, 0], ["Ba", "4i", 0, 0, 0.1993], ["Ba", "4i", 0, 0, 0.3937], ["Se", "4j", 0.5, 0, 0.098], ["Se", "4j", 0.5, 0, 0.2998], ["Br", "2d", 0.5, 0, 0.5]], "relaxed_in": "r²SCAN+rVV10", "starting_structure": "a calculated one from the Alexandria database"}, "ground_state": {"method": "r²SCAN+rVV10", "program": "our DFT code", "energy_above_hull_meV_per_atom": 9, "magnetic_order": "none"}, "run_times": {"this_property": ["Our DFT code, r²SCAN+rVV10 single point with Bader charges (10 atoms, 288 k-points): 23 s on 16 vCPUs (Intel Xeon)."]}}